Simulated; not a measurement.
{"formula": "CaSnV2O8", "space_group": "C2/m", "property": "Seebeck coefficient against doping and temperature", "of": {"carriers": "electrons"}, "method": {"name": "Boltzmann equation at a constant relaxation time, on r²SCAN's bands with spin–orbit coupling", "program": "The DFT code and BoltzTraP2 26.3.1", "known_error": "In our only tests with gaps over 1 eV in r²SCAN, on three oxides and TiCoSb, whose gaps reach 2.2 eV, it fell short of all 14 measured coefficients, typically by a third."}, "notes": ["BoltzTraP2 interpolated the bands from 328 k-points that symmetry leaves distinct, and misses further points near the edges by about 1 meV.", "Each mass is that of one parabolic band with as many electrons and the same conductivity or Seebeck coefficient.", "The values without an axis are for grains of all orientations side by side. In so low a symmetry the axes are the conductivity's principal ones, which are found anew at each doping and temperature.", "While one sign of carrier conducts, the coefficient depends on how the relaxation time changes with energy, and not on its length. The second set of values has scattering in proportion to the density of states, which in doped crystals missed measurements by more, nearly always falling short, and sometimes had the wrong sign.", "Doping only moves the Fermi level in the static crystal's bands, which is crude at 10²¹ per cm³. Phonon drag and polarons are left out, and whether the crystal can be so doped or so heated isn't calculated.", "The remaining notes are on the crystal's structure and ground state.", "In our tests on thirteen oxides of pentavalent V, the gap in r²SCAN was from 13% narrower than the measured one to 30% wider, and more often wider."], "caution": "Some of these results are doubtful; see the notes after them.", "values": {"net_doping_per_cm3": [1e+18, 1e+19, 1e+20, 1e+21], "seebeck_coefficient_microvolt_per_K": {"300 K": [-714, -515, -319, -134], "600 K": [-776, -577, -379, -180], "900 K": [-799, -600, -402, -200]}, "seebeck_coefficient_with_scattering_by_density_of_states_microvolt_per_K": {"300 K": [-663, -466, -274, -122], "600 K": [-770, -572, -375, -189], "900 K": [-804, -605, -407, -210]}, "seebeck_coefficient_by_axis_microvolt_per_K": {"best conducting": {"300 K": [-721, -523, -327, -142], "600 K": [-783, -585, -386, -187], "900 K": [-804, -606, -407, -205]}, "second": {"300 K": [-704, -505, -309, -121], "600 K": [-760, -562, -364, -165], "900 K": [-786, -588, -389, -188]}, "third": {"300 K": [-686, -488, -291, -106], "600 K": [-744, -546, -348, -149], "900 K": [-775, -576, -378, -179]}}, "conductivity_over_relaxation_time_1e18_per_ohm_m_s": {"300 K": [0.0099, 0.098, 0.98, 9.2], "600 K": [0.0087, 0.087, 0.87, 8.3], "900 K": [0.0078, 0.078, 0.78, 7.5]}, "conductivity_over_relaxation_time_by_axis_1e18_per_ohm_m_s": {"best conducting": {"300 K": [0.02, 0.2, 2.0, 20], "600 K": [0.019, 0.19, 1.9, 19], "900 K": [0.018, 0.18, 1.7, 17]}, "second": {"300 K": [0.0063, 0.063, 0.63, 5.6], "600 K": [0.0051, 0.051, 0.5, 4.6], "900 K": [0.0042, 0.042, 0.42, 3.9]}, "third": {"300 K": [0.0032, 0.032, 0.31, 2.5], "600 K": [0.0022, 0.022, 0.22, 1.9], "900 K": [0.0017, 0.017, 0.17, 1.5]}}, "fermi_level_above_the_conduction_band_bottom_eV": {"300 K": [-0.15, -0.09, -0.03, 0.05], "600 K": [-0.35, -0.23, -0.11, 0.02], "900 K": [-0.57, -0.39, -0.21, -0.02]}, "conductivity_mass_in_electron_masses": {"300 K": [2.9, 2.9, 2.9, 3.1], "600 K": [3.2, 3.2, 3.2, 3.4], "900 K": [3.6, 3.6, 3.6, 3.8]}, "seebeck_mass_in_electron_masses": {"300 K": [5.5, 5.5, 5.5, 5.2], "600 K": [4.4, 4.4, 4.4, 4.0], "900 K": [3.5, 3.5, 3.5, 3.2]}, "highest_power_factor_over_relaxation_time_1e10_W_per_m_K2_s": {"300 K": 17, "600 K": 27, "900 K": 30}, "doping_at_that_power_factor_per_cm3": {"300 K": 7e+20, "600 K": 1e+21, "900 K": 1e+21}, "seebeck_coefficient_at_that_power_factor_microvolt_per_K": {"300 K": -161, "600 K": -184, "900 K": -200}, "gap_of_these_bands_eV": 3.48}, "structure": {"cell": {"a": 8.543, "b": 5.712, "c": 6.95, "beta": 90}, "sites": [["Ca", "2a", 0, 0, 0], ["Sn", "2c", 0, 0, 0.5], ["V", "4i", 0.3629, 0, 0.7299], ["O", "4i", 0.2358, 0, 0.5437], ["O", "4i", 0.2708, 0, 0.936], ["O", "8j", 0.0236, 0.2418, 0.2816]], "relaxed_in": "r²SCAN", "starting_structure": "a calculated one from the Open Quantum Materials Database"}, "ground_state": {"method": "r²SCAN", "program": "dft", "energy_above_hull_meV_per_atom": 2, "magnetic_order": "none"}, "notes_on_the_results": {"notes": ["The bands have a gap of 3.48 eV, against a gap of 3.48 eV without spin–orbit coupling.", "Within 0.3 eV of their bottom, the conduction bands have minima at a point near k = (0, 0.64, 0) (2 valleys). Here k is in the reciprocal axes of the conventional cell. Valleys with a barrier of under 15 meV between them count as one.", "The highest power factor is sought among the dopings of 10¹⁷ to 10²¹ per cm³ that give the coefficient the carriers' own sign, and leave the Fermi level within 0.5 eV of the gap. At 900 K it is still rising at one of those limits."]}, "run_times": {"this_property": ["r²SCAN+SOC single point with band energies, 2 runs (12 atoms, 48 k-points): 20 s (bands at 72 k-points) and 66 s (bands at 296 k-points) on 16 vCPUs (Intel Xeon).", "BoltzTraP2, band interpolation and Boltzmann transport (12 atoms, 13 bands, 328 irreducible k-points): 5 s on 4 vCPUs (Intel Xeon).", "BoltzTraP2, band interpolation and search for valleys (12 atoms, 13 bands, 328 irreducible k-points): 2 s on 4 vCPUs (Intel Xeon).", "Together these used 23 vCPU-minutes."]}}